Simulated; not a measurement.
{"film": "amorphous In–Ga oxide (In:Ga = 1:1)", "defect": "one H in an oxygen vacancy", "series": "Single H atoms in oxygen vacancies in amorphous In–Ga oxide (In:Ga = 1:1), from site to site", "method": "Plane-wave PAW DFT in our DFT code, at the one k-point (¼, ¼, ¼) and at the film's own fixed lattice. r²SCAN found the structures, with the middle of a smooth cutoff at 330 eV in the searches and then at 540 eV. HSE06, DD-PBE0 and HISS are single points at those structures, at 510 eV. DD-PBE0 has 1/ε∞ = 0.275 of exact exchange, by the film's calculated ε∞, and HISS is a double range-separated hybrid. An even number of electrons was relaxed without spin, and then tested for a lower magnetic state in r²SCAN, but in the hybrids only at saddles with a narrow gap. \"HSE06, relaxed\" is no single point, but has each structure converged again in HSE06. At each charge DFT relaxed starting structures about the site, and for a full shell that stayed there a learned potential proposed more. The lowest form at the site was taken, which needn't be the lowest in the cell. Where hops were searched, it then settled, step by step, into any lower minimum that it reaches with its electrons kept, either over less than 0.2 eV or, if that minimum is no hop away, by a way no higher than its lowest hop. Values are for the settled form unless they say otherwise. Only forms with the H on metal were searched, and a hydroxyl beside trapped electrons may lie lower. Further electrons count as the defect's if a metal within 4.2 Å of the H has a good share of them, so their trap may be a new bond beside it. Some starts at −1 moved metals or an O by 1 to 3 Å to make room for one, and how fast such a form arises is unknown. The learned potential followed up only the first round of those starts, and only where that gave a new or lower form. A formation energy has the Fermi level at the conduction edge, counts O from ½O₂ and H from ½H₂ at rest, and has Kumagai and Oba's correction for a charge's images. A level (q/q′) is the Fermi level at which those charges tie. Levels are counted from the same method's conduction edge in the perfect cell, with its atoms at rest, so a negative one is in the gap and a positive one in the band. That edge is at Γ, from a 2×2×2 mesh. Electrons that spread over more than a quarter of the atoms are the band's, and give no value. Atoms' shares and charges, lengths and harmonic wavenumbers are r²SCAN's. A free energy adds the ideal gas and three modes for each atom that comes or goes, and no other change in the film's vibrations or edges. To see whether the glass itself had relaxed, each full shell's form was undone, with any missing O put back in the best of up to 25 holes. A form one hop away wasn't, and may include such a gain. It's the end of one of the lowest few hops, and others may end lower. In, Ga and Zn count as bonded to O within 2.65, 2.35 and 2.5 Å, and to H within 2.45, 2.2 and 2.25. A bond to O is broken or made if it passes that by 0.15 Å on both sides. Coordinates are in Å from the O, the vacant site, the H or the middle of two H.", "film's_making": "The film is modelled by 8 cubic, periodic and stoichiometric cells of 180 atoms, with no surface and no hydrogen of their own. A learned potential cooled each from a melt, at 10 K/ps from 1,900 to 700 K, at no pressure. r²SCAN relaxed the cells to zero pressure, though a cube keeps a shear stress of about 1 GPa, and aged them: it put a vacancy (neutral, and +2) or a proton at each O, or a hydride beside each metal atom, relaxed, undid that and relaxed again, and kept any form that was over 0.04 eV lower with no O–O or metal–metal bond. A wider search can still find lower ones. A sputtered or ALD film isn't made so, and its structure may differ.", "known_errors": "At 34 sites r²SCAN's search was repeated with twice the effort and another seed. Of their 60 forms, 49 kept their energy within 0.05 eV. Seven came out lower, by up to 0.4 eV (about 30% of r²SCAN's gap), and four higher, by up to 0.75. Forms in five compositions were relaxed again in cells eight times as large, in r²SCAN at the lower cutoff and with no new search. Some bare vacancies then gave their electrons to the band, and fell by 0.4 to 1.5 eV (30% of r²SCAN's gap or more), so the small cell can hold forms that a film wouldn't. They were all three neutral ones whose filled level lay within 0.3 eV of the conduction edge, three of 13 from there to 0.7, and seven of nine at +1 within 0.6, but none of 13 deeper forms. With electrons kept at the defect, 39 levels moved by 0.05 eV (root mean square; 4% of that gap), and 81 formation energies by 0.06, but 20 others, in which more than five atoms move over 0.5 Å, by 0.18 (15%). At the same structures, 16 r²SCAN levels differed in VASP by 0.04 eV, and 40 formation energies by 0.07 (root mean squares; 3 and 5% of the gap). From each method's conduction edge, 29 levels lay on average 0.57 eV higher in r²SCAN than in the RPA with G₀W₀'s edge, and 0.40 higher in HSE06 (19 and 14% of G₀W₀'s gap). DD-PBE0's and HISS's differed from the RPA's by 2 and 5% of it (root mean squares), though their gaps are 17% wider. Those tests were made before starts that rearrange the film were added at −1. With about twice the starts, that form's energy then stayed within 0.05 eV at 11 of 16 sites, fell at two, by up to 0.7 eV (about half of r²SCAN's gap), and rose at three, by up to 0.5. In cells eight times as large, 20 forms with two electrons trapped beside one H were relaxed again too. Five of the nine whose filled level lay over r²SCAN's conduction edge or within 0.3 eV of it gave them to the band, but none of 11 deeper ones. With their electrons kept, their levels moved by 0.05 eV (root mean square; 3% of r²SCAN's gap). ", "lab_check": "We found no measured thermodynamic level or formation energy of this defect in an amorphous film, so those and their trends with composition are unchecked. In crystalline ZnO, r²SCAN makes H on an O site a shallow donor, as is observed. Five of hydrogen's harmonic wavenumbers in crystalline ZnO and In₂O₃ were 5.3% from measured ones in r²SCAN (root mean square, with the stretches' anharmonicity taken out), which just misses our bar of 5%. This defect's two were 8% low and 5% high. HSE06's gap of amorphous InGaZnO₄ is 21% under measured ones, and DD-PBE0's and HISS's are 8 to 9% over.", "cell": {"atoms": "In36 Ga36 O108", "side_Å": 13.14, "film's_density_g/cm³": 6.02}, "site": "cell 1, site 140 (InGa2), an O that was chosen at random, apart from its cell's others", "that_O_in_the_perfect_film": {"its_metals_(and_how_many_O_each_has)": "Ga at 1.84 Å (4 O), Ga at 1.86 Å (4 O), In at 2.08 Å (6 O)", "Bader_charge_e": -1.32, "electron's_potential_energy_over_the_mean_at_O_eV": -0.05, "atoms_within_3.5_Å_xyz": "O 0.00 0.00 0.00; Ga 1.40 -1.19 0.06; Ga -1.53 -0.92 -0.50; In 0.60 1.96 -0.38; O -0.03 -0.52 2.61; O -2.42 0.46 -1.35; O 0.52 -2.69 0.69; O 2.62 1.10 -0.45; O 0.61 1.36 -2.46; O 1.59 -1.58 -1.82; O -2.15 -1.71 0.99; Ga -0.83 1.12 2.61; O -0.05 2.50 1.63; O -1.29 -1.65 -2.18; In -1.04 0.26 -3.14; Ga -0.72 -2.29 2.31; O 2.96 -1.34 0.93; O -1.13 3.11 -0.85"}, "cell's_gap_eV": {"r²SCAN": 1.6, "HSE06": 2.63, "DD-PBE0": 3.58, "HISS": 3.61, "HSE06, relaxed": 2.66}, "calculated_static_permittivity_in_the_correction": 12.9, "charges": [{"charge": "+1", "starting_structures": "24", "hydrogen_is": "H on metal", "hydrogen": [{"nearest_O_Å": 2.503, "its_metals": "Ga at 1.60 Å (3 O), In at 1.97 Å (5 O)", "Bader_charge_e": -0.44}], "from_the_chosen_site_Å": 0.3, "film's_change": {"furthest_move": "Ga by 0.86 Å", "move_over_0.5_Å": "1 Ga and 1 O", "bonds_broken": "2 In–O", "bonds_made": "1 Ga–O"}, "atoms_within_3.5_Å_xyz": "H 0.00 0.00 0.00; Ga 1.06 -1.20 -0.05; In 0.32 1.89 -0.45; O -0.33 -0.52 2.43; O -2.27 0.54 -1.14; O 2.38 1.10 -0.55; O 1.22 -1.56 -1.92; O 0.24 -2.71 0.61; O 0.35 1.32 -2.50; O -0.34 2.43 1.51; Ga -1.16 1.11 2.53; Ga -2.61 -1.24 -0.81; O 2.66 -1.37 0.80; O -2.48 -1.87 0.86; Ga -1.00 -2.32 2.16; O -1.73 -1.73 -2.34; In -1.31 0.22 -3.14; In 2.25 0.33 -2.63", "H's_wavenumbers_cm⁻¹": [1746, 1026, 683], "formation_energy_eV": {"r²SCAN": 2.92, "HSE06": 2.93, "DD-PBE0": 3.36, "HISS": 3.55, "HSE06, relaxed": 2.98}, "of_which_the_images'_correction_in_r²SCAN_eV": 0.08, "to_add_for_a_free_energy_eV": {"for its H, against 0.05 bar of H₂": {"100 °C": 0.33}, "note": "Those two gases can't be in equilibrium together. In H₂, water sets a far lower potential for O, which wasn't calculated."}}, {"charge": "0", "starting_structures": "9, of which 5 gave electrons to the conduction band", "hydrogen_is": "H on metal", "hydrogen": [{"nearest_O_Å": 2.327, "its_metals": "Ga at 1.55 Å (3 O), In at 1.95 Å (6 O)", "Bader_charge_e": -0.42}], "trapped_electrons": {"of_the_highest_filled_level": "Ga with 4 O has 29% (and gains 0.48 e), In with 4 O has 9% (and gains 0.13 e)", "closest_of_those_metals": "Ga–In at 3.16 Å, against 3.32 in the perfect film"}, "from_the_chosen_site_Å": 0.48, "film's_change": {"furthest_move": "O by 3.07 Å", "move_over_0.5_Å": "9 O, 1 Ga and 2 In", "bonds_broken": "7 In–O and 4 Ga–O", "bonds_made": "6 In–O and 3 Ga–O"}, "trapped_electrons'_Kohn–Sham_level_eV": {"r²SCAN": -0.25, "HSE06": -0.73, "DD-PBE0": -1.57, "HISS": -1.27, "HSE06, relaxed": -0.86}, "formation_energy_eV": {"r²SCAN": 5.6, "HSE06": 5.34, "DD-PBE0": 5.35, "HISS": 5.49, "HSE06, relaxed": 5.35}}, {"charge": "−1", "starting_structures": "72, of which 44 gave electrons to the conduction band and 3 trapped their charge elsewhere in the film", "hydrogen_is": "H on metal", "hydrogen": [{"nearest_O_Å": 2.272, "its_metals": "Ga at 1.54 Å (3 O), In at 2.02 Å (6 O)", "Bader_charge_e": -0.43}], "trapped_electrons": {"of_the_highest_filled_level": "Ga with 3 O has 22% (and gains 0.74 e), In with 4 O has 14% (and gains 0.47 e)", "closest_of_those_metals": "Ga–In at 2.65 Å, against 3.32 in the perfect film"}, "from_the_chosen_site_Å": 0.53, "film's_change": {"furthest_move": "O by 3.18 Å", "move_over_0.5_Å": "9 O, 3 In and 1 Ga", "bonds_broken": "7 In–O and 3 Ga–O", "bonds_made": "6 In–O and 1 Ga–O"}, "atoms_within_3.5_Å_xyz": "H 0.00 0.00 0.00; Ga 1.00 -1.15 -0.22; In 0.09 1.92 -0.62; O -1.85 0.95 -0.91; O -0.42 -0.52 2.28; O 2.17 1.14 -0.76; O 0.13 -2.67 0.44; O 1.09 -1.48 -2.10; O -0.42 2.45 1.41; Ga -2.62 -0.84 -0.82; Ga -1.26 1.11 2.38; O 2.59 -1.37 0.61; O 0.28 1.49 -2.73; Ga -0.95 -2.35 2.07; O -1.91 -1.32 -2.51", "H's_wavenumbers_cm⁻¹": [2046, 974, 607], "trapped_electrons'_Kohn–Sham_level_eV": {"r²SCAN": -0.99, "HSE06": -1.67, "DD-PBE0": -2.54, "HISS": -2.33, "HSE06, relaxed": -1.7}, "formation_energy_eV": {"r²SCAN": 5.14, "HSE06": 4.61, "DD-PBE0": 4.2, "HISS": 4.28, "HSE06, relaxed": 4.58}, "of_which_the_images'_correction_in_r²SCAN_eV": 0.11, "to_add_for_a_free_energy_eV": {"note": "Those two gases can't be in equilibrium together. In H₂, water sets a far lower potential for O, which wasn't calculated."}}], "level_(+1/−1)_from_the_conduction_edge_eV": {"r²SCAN": 1.11, "HSE06": 0.84, "DD-PBE0": 0.42, "HISS": 0.37, "HSE06, relaxed": 0.8}, "stable_charge_at_the_conduction_edge,_before_any_hop": {"r²SCAN": "+1", "HSE06": "+1", "DD-PBE0": "+1", "HISS": "+1", "HSE06, relaxed": "+1"}, "those_methods_agree_on_it": true, "formation_energy_of_this_site's_vacancy_with_no_H,_before_any_settling_elsewhere,_by_charge_eV": {"+2": {"r²SCAN": 2.71, "HSE06": 2.83, "DD-PBE0": 3.65, "HISS": 3.81, "HSE06, relaxed": 2.9}, "0": {"r²SCAN": 3.79, "HSE06": 3.61, "DD-PBE0": 3.7, "HISS": 4.13, "HSE06, relaxed": 3.61}}, "energy_of_filling_it_from_H₂,_for_each_H,_with_electrons_at_the_conduction_edge_eV": {"from charge 0 to +1": {"r²SCAN": -0.88, "HSE06": -0.68, "DD-PBE0": -0.34, "HISS": -0.59, "HSE06, relaxed": -0.63}, "from charge +2 to +1": {"r²SCAN": 0.21, "HSE06": 0.1, "DD-PBE0": -0.3, "HISS": -0.26, "HSE06, relaxed": 0.08}}, "repeats": [{"method": "Exact exchange with RPA correlation in our DFT code, on r²SCAN's orbitals, with a screening cutoff of 200 eV and at the same k-point and structures. The program warns of so coarse a mesh, but in one InGaZnO₄ cell a 2×2×2 one moved a level and two barriers by under 0.01 eV (about 1% of a barrier). The gap and the edge are G₀W₀'s, on r²SCAN, with a 2×2×2 mesh and a screening cutoff of 100 eV, and the images' correction is r²SCAN's.", "cell's_gap_eV": 3.01, "level_(+1/−1)_from_the_conduction_edge_eV": 0.49}], "notes": ["At charge 0, in r²SCAN, the highest filled level lies over the conduction edge or within 0.6 eV of it, so in a larger cell the band may take its electrons.", "At charge −1, the film doesn't go back once the defect is undone, but in r²SCAN stays 0.76 eV over where it began."], "note_on_the_runs": "A run of rough relaxations has up to four, with the time of all and the steps of the longest.", "run_times": ["rough r²SCAN relaxations of a search, in our DFT code, 12 runs (180 atoms): 83 to 446 s each on 8 vCPUs (AMD EPYC).", "relaxations with a learned potential, and not DFT, 2 runs (180 atoms): 6 to 8 s each on one shared H100.", "rough r²SCAN relaxations of a search, in our DFT code, 32 runs (180 atoms): 276 to 5,384 s each on 4 vCPUs (AMD EPYC, Intel Xeon).", "r²SCAN relaxation and single point, in our DFT code, 4 runs (180 atoms): 283 to 1,426 s each on 8 vCPUs (AMD EPYC, Intel Xeon).", "single points in HSE06, DD-PBE0, HISS, with the search for lower states, in our DFT code, 2 runs (180 atoms): 38 s each on one H200.", "HSE06 relaxation and single point, in our DFT code, 2 runs (180 atoms): 20 to 25 s each on one H200.", "r²SCAN force constants by finite differences, in our DFT code, 3 runs (180 atoms): 284 to 425 s each on 8 vCPUs (AMD EPYC, Intel Xeon).", "single points in HSE06, DD-PBE0, HISS, with the search for lower states, in our DFT code (180 atoms): 12,460 s on 16 vCPUs (Intel Xeon).", "HSE06 relaxation and single point, in our DFT code (180 atoms): 2,524 s on 16 vCPUs (Intel Xeon).", "single points in HSE06, DD-PBE0, HISS, with the search for lower states, in our DFT code (180 atoms): 55 s on one H100.", "HSE06 relaxation and single point, in our DFT code (180 atoms): 31 s on one H100.", "the molecule O₂ in each method, in our DFT code (2 atoms): 256 s on 8 vCPUs (AMD EPYC).", "the molecule H₂ in each method, in our DFT code (2 atoms): 149 s on 8 vCPUs (AMD EPYC).", "single point with r²SCAN, then GW, in our DFT code (180 atoms): 42 s on one H100.", "single point with r²SCAN, then the RPA, in our DFT code (180 atoms): 101 s on one H200.", "single point with r²SCAN, then the RPA, in our DFT code (180 atoms): 309 s on one H100.", "rough r²SCAN relaxations of a search, in our DFT code (180 atoms): 9 s on one H200.", "r²SCAN relaxation and single point, in our DFT code (180 atoms): 14 s on one H200.", "single points in r²SCAN, HSE06, DD-PBE0, HISS, with the search for lower states, in our DFT code (180 atoms): 132 s on one H200.", "single points in HSE06, with the search for lower states, in our DFT code (180 atoms): 41 s on one H200."]}